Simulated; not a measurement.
{"formula": "Pd2Al3", "space_group": "P-3m1", "property": "surface energy and work function", "of": {"face": "(1 0 -1 0)", "termination": "half a plane of Al, with PdAl at 1.22 Å beneath it as cut"}, "method": {"name": "r²SCAN on a slab", "program": "dft", "known_error": "In our r²SCAN tests, work functions were 0.2 eV too low on average and up to 0.7 (37 faces of 16 crystals), and five elements' mean surface energies within 21% of measurement; compounds' are untested."}, "notes": ["The surface stress is rough: in our test on one face of a metal, it went from 0.8 to 1.9 N/m with the mesh and the thickness.", "The cut leaves half of one plane on each side, and a face that ends in a whole plane can have very different values.", "The cut breaks 23.0 Pd–Al (2.57 to 2.64 Å), 18.4 Al–Al (2.86 to 3.04 Å) and 4.6 Pd–Pd (2.92 Å) bonds per nm², for the two new faces together.", "The slab is bare and stoichiometric. A learned potential (PET-OMat) chose its cut and starting positions, from which r²SCAN relaxed it. A reconstruction may have been missed, and no other thickness was tried."], "values": {"surface_energy_J_per_m2": 1.57, "work_function_eV": 4.21, "tensile_surface_stress_averaged_over_directions_N_per_m": 0.4, "outer_atoms_move_out_from_slab_middle_A": {"Al": -0.09}}, "structure": {"cell": {"a": 4.223, "c": 5.149}, "sites": [["Pd", "2d", "1/3", "2/3", 0.1568], ["Al", "1a", 0, 0, 0], ["Al", "2d", "1/3", "2/3", 0.6459]], "relaxed_in": "r²SCAN", "starting_structure": "a calculated one from the Materials Project", "slab": {"atoms": 40, "thickness_A": 14.6, "surface_cell": {"a": 4.22, "b": 10.3, "gamma": 90.0}}}, "ground_state": {"method": "r²SCAN", "program": "dft", "energy_above_hull_meV_per_atom": 0, "magnetic_order": "none"}, "notes_on_the_results": {"notes": ["Another cut of this face gives 1.57 J/m², as the mean of its two sides."]}, "run_times": {"this_property": ["The learned potential PET-OMat, first guess at the structure, which DFT may not use (5 atoms): 7 s on 4 vCPUs (Intel Xeon).", "The learned potential PET-OMat, screening and relaxations of candidate slabs, 3 runs (at most 112 atoms): from 26 s (1 face) to 3.2 min (12 faces) on 16 vCPUs (AMD EPYC), summing to 4.2 min.", "r²SCAN relaxation in a fixed cell, 4 runs (cell with vacuum): from 13 s (15 atoms, 81 k-points, 5 steps) to 3.9 min (40 atoms, 36 k-points, 5 steps) on 16 vCPUs, summing to 6.8 min.", "r²SCAN single point, 4 runs: from 21 s (25 atoms, 169 k-points, cell with vacuum) to 39 s (20 atoms, 143 k-points, cell with vacuum) on 16 vCPUs, summing to 2.2 min.", "r²SCAN single point, 4 runs: from 14 s (15 atoms, 169 k-points, cell with vacuum) to 2.2 min (5 atoms, 3,718 k-points) on 4 vCPUs, summing to 3.5 min.", "Together these used 3.8 vCPU-hours.", "These runs were for 4 cuts of its faces together."]}}